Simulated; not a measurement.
{"formula": "C16H14Br2N2", "space_group": "P2_1/c", "property": "band gap", "method": {"name": "HSE06, without phonons or spin–orbit coupling, but for the values that name the coupling", "program": "dft", "known_error": "In our tests on crystals of molecules or rare-gas atoms, HSE06's gap was 2 to 4.6 eV narrower than our G₀W₀'s and 3.8 narrower than one measured band gap, though 0.3 above one edge of absorption."}, "notes": ["HSE06's band edges were sought on its k-mesh, at points where the ground state's bands lie at or near their edges, and where its own levels pointed to a narrower gap. So a place that symmetry doesn't fix is usually taken from those bands, and is only rough.", "Coordinates of k are in the reciprocal axes of the conventional cell."], "values": {"band_gap_eV": 4.05, "gap_type": "indirect, but nearly direct", "valence_top_at": "Γ", "conduction_bottom_at": "near k = (0.5, 0.33, 0)", "least_direct_gap_eV": 4.06, "least_direct_gap_at": "Γ", "band_gap_with_spin_orbit_eV": 4.05}, "structure": {"cell": {"a": 13.656, "b": 7.329, "c": 7.119, "beta": 96.64}, "sites": [["C", "4e", 0.0265, 0.0804, 0.4602], ["C", "4e", 0.1612, 0.0689, 0.2898], ["C", "4e", 0.1709, 0.5435, 0.4587], ["C", "4e", 0.2152, 0.0338, 0.1276], ["C", "4e", 0.2259, 0.5757, 0.3101], ["C", "4e", 0.3143, 0.0849, 0.1411], ["C", "4e", 0.3248, 0.5255, 0.3294], ["C", "4e", 0.3694, 0.0583, 0.9918], ["H", "4e", 0.0275, 0.6875, 0.0843], ["H", "4e", 0.0797, 0.1395, 0.5712], ["H", "4e", 0.0928, 0.5754, 0.4433], ["H", "4e", 0.2039, 0.1388, 0.4094], ["H", "4e", 0.193, 0.6392, 0.1806], ["H", "4e", 0.3486, 0.1471, 0.2703], ["H", "4e", 0.4454, 0.1024, 1.0024], ["N", "4e", 0.0713, 0.026, 0.2942], ["Br", "4e", 0.4016, 0.5724, 0.1284]], "relaxed_in": "r²SCAN+rVV10", "starting_structure": "a measured one from the Crystallography Open Database"}, "ground_state": {"method": "r²SCAN+rVV10", "program": "dft", "energy_above_hull_meV_per_atom": 291, "band_gap_eV": 3.25, "magnetic_order": "none"}, "notes_on_the_results": {"notes": ["Spin–orbit coupling doesn't change the gap in r²SCAN on this structure, and so is taken not to change HSE06's."]}, "run_times": {"this_property": ["HSE06 single point with band energies (68 atoms, 8 k-points, bands at 5 k-points): 24 s on 32 vCPUs (AMD EPYC).", "r²SCAN single point, 2 runs (68 atoms): 7 s (18 k-points) and 16 s (60 k-points) on 16 vCPUs (AMD EPYC).", "r²SCAN single point with band energies, 2 runs (68 atoms, 18 k-points): 8 s (bands at 14 k-points) and 18 s (bands at 43 k-points) on 16 vCPUs (AMD EPYC).", "r²SCAN+SOC single point with band energies (68 atoms, 18 k-points, with a search for the band edges over many further k-points): 30 s on 16 vCPUs (AMD EPYC).", "Together these used 34 vCPU-minutes.", "Of these, the runs added for a study of the band edges with spin–orbit coupling (methods run: r²SCAN, r²SCAN+SOC) used 21 vCPU-minutes.", "A calculation may also rest on runs that weren't added for it."]}}